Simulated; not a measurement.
{"formula": "CoSi2", "space_group": "Fm-3m", "property": "surface energy and work function", "of": {"face": "(1 0 0)", "termination": "half a plane of Co, with 2 Si at 1.33 Å beneath it as cut"}, "method": {"name": "r²SCAN on a slab", "program": "dft", "known_error": "In our r²SCAN tests, work functions were 0.2 eV too low on average and up to 0.7 (37 faces of 16 crystals), and five elements' mean surface energies within 21% of measurement; compounds' are untested."}, "notes": ["The slab has no spin, so any moment that Co would take up at the face is left out.", "The surface stress is rough: in our test on one face of a metal, it went from 0.8 to 1.9 N/m with the mesh and the thickness.", "The cut leaves half of one plane on each side, and a face that ends in a whole plane can have very different values. The measurements needn't be of this ending.", "The cut breaks 28.3 Co–Si (2.30 Å) and 14.2 Si–Si (2.66 Å) bonds per nm², for the two new faces together.", "The slab is bare and stoichiometric. A learned potential (PET-OMat) chose its cut and starting positions, from which r²SCAN relaxed it. A reconstruction may have been missed, and no other thickness was tried."], "values": {"surface_energy_J_per_m2": 2.52, "work_function_eV": 4.11, "tensile_surface_stress_averaged_over_directions_N_per_m": 0.8, "outer_atoms_move_out_from_slab_middle_A": {"Co": -0.16}}, "measured": ["The measured work function is 4.77 eV, on a bulk sample (quoted by Drummond, 1999).", "A measured value depends on the face, and on how clean and flat the surface was.", "Measured on CoSi2 (Fm-3m): work function 4.4 eV.", "Measured on CoSi2 (Fm-3m): work function 4.55 eV (polycrystal).", "Measured on CoSi2 (Fm-3m): work function 4.62 eV (polycrystal)."], "structure": {"cell": {"a": 5.315}, "sites": [["Co", "4a", 0, 0, 0], ["Si", "8c", 0.25, 0.25, 0.25]], "relaxed_in": "r²SCAN", "starting_structure": "a measured one from the Crystallography Open Database", "slab": {"atoms": 36, "thickness_A": 15.9, "surface_cell": {"a": 5.31, "b": 5.31, "gamma": 90.0}}}, "ground_state": {"method": "r²SCAN", "program": "dft", "energy_above_hull_meV_per_atom": 0, "magnetic_order": "none"}, "notes_on_the_results": {"notes": ["Another cut of this face gives 2.46 J/m², as the mean of its two sides."]}, "run_times": {"this_property": ["The learned potential PET-OMat, first guess at the structure, which DFT may not use (3 atoms): 9 s on 4 vCPUs (AMD EPYC).", "The learned potential PET-OMat, screening and relaxations of candidate slabs, 3 runs (at most 112 atoms): from 29 s (1 face) to 92 s (7 faces) on 16 vCPUs (AMD EPYC), summing to 2.5 min.", "r²SCAN relaxation in a fixed cell, 5 runs (cell with vacuum): from 16 s (15 atoms, 100 k-points, 4 steps) to 5.2 min (48 atoms, 40 k-points, 4 steps) on 16 vCPUs, summing to 10 min.", "r²SCAN single point, 4 runs: from 24 s (15 atoms, 225 k-points, cell with vacuum) to 57 s (6 atoms, 3,025 k-points) on 4 vCPUs (Intel Xeon), summing to 2.6 min.", "r²SCAN single point, 5 runs: from 27 s (24 atoms, 165 k-points, cell with vacuum) to 1.9 min (48 atoms, 90 k-points, cell with vacuum) on 16 vCPUs (Intel Xeon), summing to 4.5 min.", "Together these used 4.8 vCPU-hours.", "These runs were for 5 cuts of its faces together."]}}